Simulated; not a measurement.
{"title": "PF₃ breaking its P–F bond, on bare Ge(100), with buckled dimers (p(2×2))", "sort": "an etchant's dissociation", "process": "chemical etching, by neutral molecules or atoms in a vacuum, with no ions, light or solvent", "equation": "the surface + PF₃(g) → F (on 1 Ge) + PF₂ (on 1 Ge)", "notation": "A star marks an atom that is bound to the rest of the solid, a dot a dangling bond, and (g) one molecule or atom in the gas.", "surface": "bare Ge(100), with buckled dimers (p(2×2)).", "molecules": ["PF₃, phosphorus trifluoride"], "series": [{"series": "A molecule breaks one of its bonds on a bare surface (the surface: bare Ge(100), with buckled dimers (p(2×2)))", "what_changes": "the etchant", "here": "PF₃"}, {"series": "A molecule breaks one of its bonds on a bare surface (the etchant: PF₃)", "what_changes": "the surface and its site", "here": "bare Ge(100), with buckled dimers (p(2×2))"}], "method": {"slab": "The slab was cut from the bulk crystal, with 7 atomic layers and an H-capped back. The lowest 2 layers and their H are held. For this record DFT relaxed all but the 32 held atoms of the slab's 72 (Ge₅₆H₁₆), in a periodic cell of 11.31 by 11.31 Å at 90° (1.28 nm²) that is 25 Å high. The cell's sides and the held atoms' places were set beforehand, with our DFT code, another plane-wave PAW code.", "dft": "Plane-wave PAW DFT in VASP 6.6.1, with a cutoff of 500 eV, a 2×2 mesh of k-points shifted from Γ by 0.5 and 0.5 of a step, Gaussian smearing of 0.01 eV and a dipole correction. Each gas is one molecule in a box, at the same cutoff. The PAW datasets are VASP's F_GW_new, Ge_GW, Ge_d, H_GW and P_h, whose projectors are applied in real space on slabs. Of an element's two, the one with the d shell as valence is for its atoms in the bonds that the search named, those that leave, those bound to N, O or F before the step, and a gas's. Structures were converged on r²SCAN+rVV10's own forces, to 0.03 eV/Å unless a doubt says otherwise, by our optimiser, in which a learned potential only chooses the next point. Each energy is then a single point from a fresh start, with its total moment held at a whole number. Where a closed shell on a slab had orbitals that polarise easily, or a narrow gap, a start with opposed moments was tried too, and a triplet if that won, if the gap was narrow or, in r²SCAN+rVV10, if one atom had filled and empty levels close together. A molecule with a small gap was tried at other total moments. Other methods began from r²SCAN+rVV10's moments, and on a slab kept an open shell's total. The lowest state is given, and that search can miss a lower one. The values in HSE06-D3(BJ), rev-vdW-DF2 and RPBE are such single points on r²SCAN+rVV10's structures, and not those methods' own minima or saddles. RPBE has no dispersion term, so can put a state that dispersion binds, as it does a large adsorbed molecule, far too high. Short launches in RPBE start each run, seed its spins, and print the charges of r²SCAN+rVV10's orbitals, which they then hold still. Their energies and forces, of which VASP can warn, aren't used. HSE06's exact exchange is on VASP's coarser grid (PRECFOCK = Fast), which by an estimate puts about 1% of such cases off by 0.02 to 0.05 eV, or over 10% of a small value.", "search": "Paths were searched with the potential PET-MAD (PET-MAD-S 1.6, learned from r²SCAN without spin), with D3(BJ) added. From 8 choices of reacting atoms it relaxed 112 poses with the bonds half made, tried to climb from 16 of them to saddles, and drove the bonds from 10 other starts, and found 10 paths, repeats included. The choices were of these sorts: with only F drawn to Ge; with F drawn to Ge and P to Ge. 5 of the lowest paths were then tried in DFT. The record gives one that runs downhill from the gas if there is one, and otherwise the lowest, preferring those without side reactions. Each saddle has a negative curvature in DFT, and was followed down on both sides. A lower path, or another reaction altogether, may exist. Any barrier between the gas and the path's start wasn't searched for in DFT. Beside those counts, a second search from 40 new starts, with another learned potential, offered DFT two further paths. The path that is given came from it. The lowest product was sought from poses of the whole gas, and then by 211 relaxations in another learned potential, with the fragments set down at random sites or as in like cases' products. DFT relaxed 4 of the forms that those searches gave. The times that are listed leave out those searches' runs on the potentials.", "zero_point_terms": "They are harmonic, from the vibrations of 8 atoms at and around the reacting bonds, with all the others held. DFT's are from central differences of 0.03 Å, which soften the turning of an X–H, so that a free H₂'s or HF's reads up to about 200i cm⁻¹. "}, "known_errors": ["This sort of step hasn't been checked against measurements. Where 17 saddles from the same search were set against experiments, mostly for small molecules on silicon and metals, r²SCAN+rVV10's energy from the gas was off by 0.38 eV on average (70% of their mean size), and too low in 16. These checks, and any counts of repeated searches, are from calculations in our DFT code, another code. The quickest 26 of 28 steps that were searched afresh in both codes had the same sort of outcome, though in one a search found only a part of the path. Their r²SCAN+rVV10 barriers and other energies differed by a mean 0.018 eV (under 2%), and by at most 0.05 eV but for two reaction energies (0.13 and 0.28 eV), whose searches probably found different products. The other 2 weren't compared.", "In a random 44 steps with a whole barrier, a harder search from another seed moved that by a mean 0.04 eV (3%), and lowered no highest saddle by over 0.05 eV, but in two it found only a barrier 0.3 or 0.5 eV (5 or 48%) higher. Of eight with a partial or stray path, it lowered one by 1.05 eV (75% of those barriers' mean). Of 11 with no barrier, it gave a saddle in one. ", "Energies are electronic ones, extrapolated to no smearing, with no zero-point, thermal or entropy terms and no spin–orbit coupling. They hold for this slab and coverage, and the slab's size wasn't varied for this case.", "The usual search tries only some starts, at nearby pairs of sites, so for a dissociation it can miss a much easier route, such as an attack from another side or by a farther atom."], "doubts": ["The p(2×2) buckling stands in for the real face's closely related c(4×2).", "Some of these results are doubtful; see the notes after them."], "reacting_bonds": {"mechanism_searched": "One P–F bond parts. The halves were drawn towards open atoms of the surface, but are free to end anywhere, or to part further.", "site_and_mechanism": "with only F drawn to Ge", "bonds_to_break": ["F74–P73"], "pairs_that_the_search_drew_together": ["Ge50–F74"]}, "outcome": "One saddle was found on the path. The lowest product found with no other bond of the gas parted is another form of F (on 1 Ge) + PF₂ (on 1 Ge).", "values": [{"quantity": "barrier", "definition": "The energy of the saddle less that of the adsorbed complex. The path itself starts 0.41 eV above the latter, and no barrier between those two was calculated.", "eV": {"r²SCAN+rVV10": 0.6, "HSE06-D3(BJ)": 0.75, "rev-vdW-DF2": 0.42, "RPBE": 0.61}, "agreement": "The slab's 3 methods with dispersion span 0.33 eV, or 55% of r²SCAN+rVV10's value.", "zero_point_term_to_add_eV": {"r²SCAN+rVV10": -0.05}}, {"quantity": "saddle's energy from the gas", "definition": "The energy of the saddle less that of the reactants apart. It's negative where the saddle lies below the gas's level.", "eV": {"r²SCAN+rVV10": -0.18, "HSE06-D3(BJ)": -0.03, "rev-vdW-DF2": -0.1, "RPBE": 0.57}, "agreement": "The slab's 3 methods with dispersion agree on the sign, and span 0.15 eV, or 83% of r²SCAN+rVV10's value. RPBE, without dispersion, has the opposite sign to r²SCAN+rVV10.", "zero_point_term_to_add_eV": {"r²SCAN+rVV10": -0.01}}, {"quantity": "reverse barrier", "definition": "The energy of the saddle less that of the path's end.", "eV": {"r²SCAN+rVV10": 0.41, "HSE06-D3(BJ)": 0.48, "rev-vdW-DF2": 0.3, "RPBE": 0.63}, "agreement": "The slab's 3 methods with dispersion span 0.18 eV, or 44% of r²SCAN+rVV10's value.", "zero_point_term_to_add_eV": {"r²SCAN+rVV10": 0.0}}, {"quantity": "adsorption energy", "definition": "The energy of the adsorbed complex less that of the reactants apart. It's negative where the gas binds, before it reacts. Only places near the reacting sites were searched.", "eV": {"r²SCAN+rVV10": -0.78, "HSE06-D3(BJ)": -0.78, "rev-vdW-DF2": -0.52, "RPBE": -0.04}, "agreement": "The slab's 3 methods with dispersion agree on the sign, and span 0.26 eV, or 33% of r²SCAN+rVV10's value. RPBE, without dispersion, has the same sign as r²SCAN+rVV10.", "zero_point_term_to_add_eV": {"r²SCAN+rVV10": 0.04}}, {"quantity": "reaction energy", "definition": "The energy of the path's end less that of the reactants apart. It's negative where the step releases energy. The product is the minimum in which this path ends, and may not be the lowest.", "eV": {"r²SCAN+rVV10": -0.59, "HSE06-D3(BJ)": -0.51, "rev-vdW-DF2": -0.4, "RPBE": -0.06}, "agreement": "The slab's 3 methods with dispersion agree on the sign, and span 0.19 eV, or 32% of r²SCAN+rVV10's value. RPBE, without dispersion, has the same sign as r²SCAN+rVV10.", "zero_point_term_to_add_eV": {"r²SCAN+rVV10": -0.01}}, {"quantity": "reaction energy to the lowest product found", "definition": "The energy of the same bond's splitting, to the lowest product of a separate search over sites and conformers, which a learned potential proposed and DFT relaxed. No path to that product was calculated. This case's series take this value. In it P73 is bonded to F75, F76 and Ge52; F74 is bonded to Ge49.", "eV": {"r²SCAN+rVV10": -0.89, "HSE06-D3(BJ)": -0.89, "rev-vdW-DF2": -0.69, "RPBE": -0.31}, "agreement": "The slab's 3 methods with dispersion agree on the sign, and span 0.20 eV, or 22% of r²SCAN+rVV10's value. RPBE, without dispersion, has the same sign as r²SCAN+rVV10."}], "rate_constants": {"about": "log₁₀ of rates in s⁻¹ over one saddle at one site, by harmonic transition-state theory. Each takes its method's energies, and r²SCAN+rVV10's quantum vibrations of the atoms that the zero-point terms cover, with those under 50 cm⁻¹ raised to that. The spread is that of the methods with dispersion. It isn't the whole error, since tunnelling, other paths, anharmonic motion and the other atoms' entropy are left out. None is given where a barrier is too low for the theory, or from a molecule that the method binds by under 3kT. They haven't been checked against measurements, and aren't rates of growth or etching.", "tables": [{"of": "From the gas over the saddle. It's for a free site and an ideal gas at 1 Torr, and holds while adsorbed molecules mostly desorb again. None is given where they would mostly fill the site. ", "rates": [{"celsius": 25, "log10_per_second": {"r²SCAN+rVV10": null, "HSE06-D3(BJ)": null, "rev-vdW-DF2": 2.4, "RPBE": -8.9}}, {"celsius": 250, "log10_per_second": {"r²SCAN+rVV10": 2.8, "HSE06-D3(BJ)": 1.3, "rev-vdW-DF2": 2.0, "RPBE": -4.4}, "spread_in_decades": 1.5}, {"celsius": 600, "log10_per_second": {"r²SCAN+rVV10": 2.5, "HSE06-D3(BJ)": 1.6, "rev-vdW-DF2": 2.0, "RPBE": -1.8}, "spread_in_decades": 0.9}]}, {"of": "From the adsorbed complex over the saddle. The molecule can desorb instead, so this doesn't rank gases by how readily they react. ", "rates": [{"celsius": 25, "log10_per_second": {"r²SCAN+rVV10": 3.0, "HSE06-D3(BJ)": 0.6, "rev-vdW-DF2": 6.1, "RPBE": null}, "spread_in_decades": 5.5}, {"celsius": 250, "log10_per_second": {"r²SCAN+rVV10": 7.2, "HSE06-D3(BJ)": 5.8, "rev-vdW-DF2": 8.9, "RPBE": null}, "spread_in_decades": 3.1}, {"celsius": 600, "log10_per_second": {"r²SCAN+rVV10": 9.4, "HSE06-D3(BJ)": 8.6, "rev-vdW-DF2": 10.5, "RPBE": null}, "spread_in_decades": 1.9}]}, {"of": "Backwards from the path's end over the saddle.", "rates": [{"celsius": 25, "log10_per_second": {"r²SCAN+rVV10": 5.1, "HSE06-D3(BJ)": 3.9, "rev-vdW-DF2": 6.9, "RPBE": 1.4}, "spread_in_decades": 3.0}, {"celsius": 250, "log10_per_second": {"r²SCAN+rVV10": 8.1, "HSE06-D3(BJ)": 7.4, "rev-vdW-DF2": 9.1, "RPBE": 5.9}, "spread_in_decades": 1.7}, {"celsius": 600, "log10_per_second": {"r²SCAN+rVV10": 9.6, "HSE06-D3(BJ)": 9.2, "rev-vdW-DF2": 10.2, "RPBE": 8.4}, "spread_in_decades": 1.0}]}]}, "states": {"about": "All of these are r²SCAN+rVV10's, unless a key names another method. An atom's number is its place in the cell, and a bonded neighbour is any atom within about 1.3 times the sum of the covalent radii, which at a saddle can be a mere contact. Energies count from the surface before the step, with any arriving gas far away. An imaginary wavenumber is from DFT's curvature along a direction that the optimiser's model gave, so its size is roughly a lower limit. A slab's gap and edges are those of the whole thin slab at its k-points, surface states and underside included, so they aren't the material's own. Those points omit Γ, so they can overstate even the slab's gap, and serve only to compare states. Where a molecule has no bound empty level, its LUMO is a state of its box. The dipole is the whole cell's, and is positive where its positive end is on top. Bader's charges are left out where their basins were doubtful, and on a slab with covalent bonds between like atoms, where their signs can mislead. Hirshfeld's are on another scale, and are usually several times smaller. ", "in_order": [{"state": "the surface before the step", "is": "a minimum", "bonded_neighbours_Å": {"Ge50": "Ge47 2.53, Ge42 2.53, Ge53 2.53"}, "hirshfeld_charges_e": {"Ge50": -0.04}, "gap_eV": {"r²SCAN+rVV10": 0.41, "HSE06-D3(BJ)": 0.75}, "band_edges_from_the_vacuum_eV": {"r²SCAN+rVV10": {"highest_filled": -4.99, "lowest_empty": -4.58}, "HSE06-D3(BJ)": {"highest_filled": -5.08, "lowest_empty": -4.33}}, "dipole_e_Å": -0.16}, {"state": "the arriving gas", "is": "a molecule of PF₃", "lengths_Å": {"F74–P73": 1.57}, "bonded_neighbours_Å": {"P73": "F74 1.57, F75 1.57, F76 1.57", "F74": "P73 1.57"}, "hirshfeld_charges_e": {"P73": 0.42, "F74": -0.14}, "homo_lumo_gap_eV": {"r²SCAN+rVV10": 7.1, "HSE06-D3(BJ)": 8.04}}, {"state": "the adsorbed complex", "is": "a minimum off the path, the lowest that was found with the gas whole, which may lie at another site", "energy_eV": -0.78, "lengths_Å": {"F74–P73": 1.55, "P73–Ge49": 2.35, "P73–Ge52": 3.66}, "bonded_neighbours_Å": {"Ge49": "P73 2.35, Ge41 2.49, Ge42 2.49, Ge52 2.59", "Ge52": "Ge44 2.53, Ge45 2.54, Ge49 2.59", "P73": "F75 1.55, F74 1.55, F76 1.55, Ge49 2.35", "F74": "P73 1.55"}, "hirshfeld_charges_e": {"Ge49": -0.01, "Ge52": -0.05, "P73": 0.49, "F74": -0.09}, "gap_eV": {"r²SCAN+rVV10": 0.54, "HSE06-D3(BJ)": 0.88}, "dipole_e_Å": 0.0, "other_bonds_since_the_reactants": "Ge49–P73 formed"}, {"state": "the path's start", "is": "a minimum", "energy_eV": -0.37, "lengths_Å": {"F74–P73": 1.6, "Ge50–F74": 4.28}}, {"state": "the saddle", "is": "a saddle", "energy_eV": -0.18, "lengths_Å": {"F74–P73": 1.94, "Ge50–F74": 4.22}, "bonded_neighbours_Å": {"Ge50": "Ge42 2.52, Ge53 2.53, Ge47 2.53", "P73": "F75 1.57, F76 1.57, F74 1.94, Ge52 2.63", "F74": "P73 1.94, Ge55 2.02"}, "hirshfeld_charges_e": {"Ge50": -0.04, "P73": 0.39, "F74": -0.17}, "gap_eV": {"r²SCAN+rVV10": 0.49, "HSE06-D3(BJ)": 0.83}, "dipole_e_Å": -0.25, "other_bonds_since_the_reactants": "Ge52–P73 and Ge55–F74 formed"}, {"state": "the path's end", "is": "a minimum", "energy_eV": -0.59, "lengths_Å": {"F74–P73": 4.36, "Ge50–F74": 4.17}, "bonded_neighbours_Å": {"Ge50": "Ge53 2.52, Ge42 2.52, Ge47 2.53", "P73": "F76 1.60, F75 1.60, Ge52 2.39", "F74": "Ge55 1.79"}, "hirshfeld_charges_e": {"Ge50": -0.01, "P73": 0.3, "F74": -0.28}, "gap_eV": {"r²SCAN+rVV10": 0.44, "HSE06-D3(BJ)": 0.79}, "dipole_e_Å": -0.43, "other_bonds_since_the_reactants": "Ge52–P73 and Ge55–F74 formed"}]}, "structures": {"about": "Positions in Å of the reacting groups and the atoms that hold them, with the vacuum along +z. The minima and saddles are r²SCAN+rVV10's. The slab is periodic in its plane, so two bonded atoms may be printed a cell apart.", "the path's start": "Ge42 7.22 7.12 14.08; Ge47 9.87 9.74 14.08; Ge50 8.93 8.05 15.71; Ge52 8.03 3.29 15.64; Ge53 10.62 6.36 14.86; Ge55 12.01 10.61 14.87; P73 9.93 12.48 16.96; F74 10.98 11.38 17.45; F75 9.92 13.29 18.30; F76 8.65 11.60 17.21", "the saddle": "Ge42 7.23 7.12 14.08; Ge47 9.89 9.75 14.06; Ge50 8.93 8.07 15.70; Ge52 8.05 3.26 15.52; Ge53 10.62 6.39 14.86; Ge55 11.91 10.71 15.09; P73 9.79 12.84 16.44; F74 11.14 11.49 16.79; F75 10.55 13.77 17.44; F76 8.86 12.07 17.44", "the path's end": "Ge42 7.24 7.16 14.05; Ge47 9.93 9.77 14.11; Ge50 8.91 8.10 15.70; Ge52 7.94 3.36 15.21; Ge53 10.62 6.44 14.89; Ge55 11.91 10.72 15.25; P73 8.31 14.36 17.56; F74 11.33 11.30 16.83; F75 8.48 15.91 17.91; F76 6.77 14.22 17.96"}, "notes_on_the_results": {"doubts": ["The path's start lies 0.41 eV above the adsorbed complex. No path up to it was converged, so a higher saddle may lie there."]}, "run_times": ["search for the step's paths with the learned potential PET-MAD and D3(BJ) (76 atoms): 1,993 s on 16 vCPUs (AMD EPYC).", "starts for a second search with the learned potential PET-MAD and D3(BJ) (76 atoms): 301 s on 8 vCPUs (AMD EPYC).", "searches for saddles and their ends with a learned potential, and not DFT (76 atoms): 45 s on one shared H100.", "single points on a second search's paths with the learned potential PET-MAD and D3(BJ) (76 atoms): 41 s on 4 vCPUs (AMD EPYC).", "r²SCAN+rVV10 relaxation in VASP, with the learned potential PET-MAD choosing the steps, 7 runs (72 to 76 atoms): 356 to 797 s each on 32 vCPUs (AMD EPYC, Intel Xeon).", "r²SCAN+rVV10 single point in VASP, after a rough start in RPBE, 10 runs (72 to 76 atoms): 1,160 to 1,906 s each on 32 vCPUs (AMD EPYC, Intel Xeon).", "r²SCAN+rVV10 relaxation of a molecule in VASP, with the learned potential PET-MAD choosing the steps (4 atoms): 199 s on 8 vCPUs (Intel Xeon).", "r²SCAN+rVV10 single point of a molecule in VASP, after a rough start in RPBE (4 atoms): 167 s on 8 vCPUs (AMD EPYC).", "r²SCAN+rVV10 search for saddles and their ends in VASP, with the learned potential PET-MAD choosing the steps (76 atoms): 6,135 s on 32 vCPUs (AMD EPYC).", "rev-vdW-DF2 single point in VASP, after a rough start in RPBE, 5 runs (72 to 76 atoms): 958 to 1,338 s each on 16 vCPUs (AMD EPYC).", "RPBE single point in VASP, after a rough start in RPBE, 5 runs (72 to 76 atoms): 417 to 729 s each on 16 vCPUs (AMD EPYC, Intel Xeon).", "HSE06-D3(BJ) single point in VASP, after a rough start in RPBE, 5 runs (72 to 76 atoms): 647 to 4,582 s each on 32 vCPUs (AMD EPYC, Intel Xeon).", "rev-vdW-DF2 single point of a molecule in VASP, after a rough start in RPBE (4 atoms): 34 s on 8 vCPUs (AMD EPYC).", "RPBE single point of a molecule in VASP, after a rough start in RPBE (4 atoms): 20 s on 8 vCPUs (AMD EPYC).", "HSE06-D3(BJ) single point of a molecule in VASP, after a rough start in RPBE (4 atoms): 28 s on 8 vCPUs (AMD EPYC).", "r²SCAN+rVV10 force constants by finite differences in VASP, 4 runs (72 to 76 atoms): 3,273 to 5,405 s each on 32 vCPUs (AMD EPYC).", "r²SCAN+rVV10 force constants by finite differences in VASP (4 atoms): 601 s on 8 vCPUs (AMD EPYC)."]}